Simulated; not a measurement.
{"formula": "C5H6Cl2GaN", "space_group": "P-1", "property": "electric field gradients and quadrupole couplings", "method": {"name": "r²SCAN+rVV10", "program": "dft", "known_error": "In our tests on 74 crystals, 83 quadrupole couplings of various elements lay typically 10% from the measured ones, and within 25% four times in five, though small ones can be far off."}, "notes": ["The gradients are for atoms at rest. Vzz is the tensor's principal value of largest size. A coupling is the size of eQVzz/h, for the isotope's tabulated quadrupole moment Q (Stone, IAEA, INDC(NDS)-0833, 2021). A site's number counts its element's sites in the structure's order.", "Our tests had no ²H, and no ¹⁴N in a molecule. Where water or a CH₃, NH₃ or NH₄ group turns, a measured coupling is an average, and can be far smaller.", "The remaining notes are on the crystal's structure and ground state.", "In a crystal of molecules, the gap in r²SCAN+rVV10 was typically 35 to 45% narrower than by G₀W₀ in our tests."], "caution": "Some of these results are doubtful; see the notes after them.", "structure": {"cell": {"a": 7.838, "b": 8.338, "c": 13.218, "alpha": 87.52, "beta": 74.85, "gamma": 65.47}, "sites": [["N", "2i", 0.1294, 0.081, 0.1313], ["N", "2i", 0.2349, 0.5396, 0.6608], ["H", "2i", -0.0047, 0.6804, 0.6042], ["H", "2i", 0.0369, 0.9361, 0.246], ["H", "2i", 0.1311, 0.6258, 1.0127], ["H", "2i", 0.1393, 0.8742, 0.5042], ["H", "2i", 0.2021, 0.2354, 0.0164], ["H", "2i", 0.2096, 0.2765, 0.8134], ["H", "2i", 0.3022, 0.9348, 0.7714], ["H", "2i", 0.3881, 0.7091, 0.9031], ["H", "2i", 0.3543, 0.4031, 0.3827], ["H", "2i", 0.4705, 0.8339, 0.5113], ["H", "2i", 0.4836, 0.4116, 0.7117], ["H", "2i", 0.475, 0.9436, 0.9123], ["Ga", "2i", 0.1138, 0.3803, 0.7296], ["Ga", "2i", 0.3971, 0.9684, 0.1496], ["C", "2i", 0.0074, 0.9669, 0.8102], ["C", "2i", 0.0857, 0.2011, 0.0601], ["C", "2i", 0.099, 0.722, 0.9547], ["C", "2i", 0.1389, 0.6668, 0.6043], ["C", "2i", 0.195, 0.8945, 0.8206], ["C", "2i", 0.2195, 0.7746, 0.5498], ["C", "2i", 0.2419, 0.7695, 0.8936], ["C", "2i", 0.4041, 0.7509, 0.5534], ["C", "2i", 0.4136, 0.5155, 0.6646], ["C", "2i", 0.5024, 0.6193, 0.6116], ["Cl", "2i", 0.1343, 0.226, 0.5923], ["Cl", "2i", 0.195, 0.4388, 0.2108], ["Cl", "2i", 0.35, 0.9801, 0.3212], ["Cl", "2i", 0.4817, 0.6928, 0.0962]], "relaxed_in": "r²SCAN+rVV10", "starting_structure": "a measured one from the Crystallography Open Database"}, "values": {"sites": {"N1": {"Vzz_1e21_V_per_m2": -4.33, "asymmetry": 0.18, "isotope": "14N", "quadrupole_coupling_size_MHz": 2.14, "highest_NQR_line_MHz": 1.7}, "N2": {"Vzz_1e21_V_per_m2": -4.24, "asymmetry": 0.15, "isotope": "14N", "quadrupole_coupling_size_MHz": 2.09, "highest_NQR_line_MHz": 1.65}, "H1": {"Vzz_1e21_V_per_m2": 2.76, "asymmetry": 0.09, "isotope": "2H", "quadrupole_coupling_size_MHz": 0.19, "highest_NQR_line_MHz": 0.147}, "H2": {"Vzz_1e21_V_per_m2": 2.72, "asymmetry": 0.09, "isotope": "2H", "quadrupole_coupling_size_MHz": 0.188, "highest_NQR_line_MHz": 0.145}, "H3": {"Vzz_1e21_V_per_m2": 2.81, "asymmetry": 0.06, "isotope": "2H", "quadrupole_coupling_size_MHz": 0.194, "highest_NQR_line_MHz": 0.149}, "H4": {"Vzz_1e21_V_per_m2": 2.9, "asymmetry": 0.05, "isotope": "2H", "quadrupole_coupling_size_MHz": 0.2, "highest_NQR_line_MHz": 0.153}, "H5": {"Vzz_1e21_V_per_m2": 2.72, "asymmetry": 0.09, "isotope": "2H", "quadrupole_coupling_size_MHz": 0.188, "highest_NQR_line_MHz": 0.145}, "H6": {"Vzz_1e21_V_per_m2": 1.19, "asymmetry": 0.01, "isotope": "2H", "quadrupole_coupling_size_MHz": 0.082, "highest_NQR_line_MHz": 0.062}, "H7": {"Vzz_1e21_V_per_m2": 2.82, "asymmetry": 0.05, "isotope": "2H", "quadrupole_coupling_size_MHz": 0.195, "highest_NQR_line_MHz": 0.149}, "H8": {"Vzz_1e21_V_per_m2": 2.78, "asymmetry": 0.04, "isotope": "2H", "quadrupole_coupling_size_MHz": 0.192, "highest_NQR_line_MHz": 0.146}, "H9": {"Vzz_1e21_V_per_m2": 2.83, "asymmetry": 0.05, "isotope": "2H", "quadrupole_coupling_size_MHz": 0.196, "highest_NQR_line_MHz": 0.149}, "H10": {"Vzz_1e21_V_per_m2": 2.8, "asymmetry": 0.03, "isotope": "2H", "quadrupole_coupling_size_MHz": 0.193, "highest_NQR_line_MHz": 0.146}, "H11": {"Vzz_1e21_V_per_m2": 2.7, "asymmetry": 0.09, "isotope": "2H", "quadrupole_coupling_size_MHz": 0.187, "highest_NQR_line_MHz": 0.145}, "H12": {"Vzz_1e21_V_per_m2": 1.19, "asymmetry": 0.03, "isotope": "2H", "quadrupole_coupling_size_MHz": 0.082, "highest_NQR_line_MHz": 0.062}, "Ga1": {"Vzz_1e21_V_per_m2": -13.3, "asymmetry": 0.04, "isotope": "69Ga", "quadrupole_coupling_size_MHz": 54.9, "highest_NQR_line_MHz": 27.5}, "Ga2": {"Vzz_1e21_V_per_m2": -13.2, "asymmetry": 0.07, "isotope": "69Ga", "quadrupole_coupling_size_MHz": 54.6, "highest_NQR_line_MHz": 27.3}, "C1": {"Vzz_1e21_V_per_m2": -3.09, "asymmetry": 0.97}, "C2": {"Vzz_1e21_V_per_m2": -3.15, "asymmetry": 0.97}, "C3": {"Vzz_1e21_V_per_m2": 3.15, "asymmetry": 0.09}, "C4": {"Vzz_1e21_V_per_m2": -3.2, "asymmetry": 0.95}, "C5": {"Vzz_1e21_V_per_m2": 3.15, "asymmetry": 0.07}, "C6": {"Vzz_1e21_V_per_m2": 3.22, "asymmetry": 0.07}, "C7": {"Vzz_1e21_V_per_m2": 4.5, "asymmetry": 0.08}, "C8": {"Vzz_1e21_V_per_m2": 4.39, "asymmetry": 0.05}, "C9": {"Vzz_1e21_V_per_m2": -3.27, "asymmetry": 0.95}, "C10": {"Vzz_1e21_V_per_m2": 3.2, "asymmetry": 0.13}, "Cl1": {"Vzz_1e21_V_per_m2": 15.5, "asymmetry": 0.06, "Vzz_axis": "towards a neighbouring Ga", "isotope": "35Cl", "quadrupole_coupling_size_MHz": 30.5, "highest_NQR_line_MHz": 15.3}, "Cl2": {"Vzz_1e21_V_per_m2": 15.7, "asymmetry": 0.01, "Vzz_axis": "towards a neighbouring Ga", "isotope": "35Cl", "quadrupole_coupling_size_MHz": 31.0, "highest_NQR_line_MHz": 15.5}, "Cl3": {"Vzz_1e21_V_per_m2": 15.6, "asymmetry": 0.06, "Vzz_axis": "towards a neighbouring Ga", "isotope": "35Cl", "quadrupole_coupling_size_MHz": 30.7, "highest_NQR_line_MHz": 15.4}, "Cl4": {"Vzz_1e21_V_per_m2": 15.5, "asymmetry": 0.0, "Vzz_axis": "towards a neighbouring Ga", "isotope": "35Cl", "quadrupole_coupling_size_MHz": 30.6, "highest_NQR_line_MHz": 15.3}}}, "ground_state": {"method": "r²SCAN+rVV10", "program": "dft", "energy_above_hull_meV_per_atom": 180, "magnetic_order": "none"}, "notes_on_the_results": {"notes": ["By Löwdin's projections, Cl2's p orbital along the axis of Vzz holds 1.65 electrons, and the two across it 1.92 each on average; Cl3's p orbital along the axis of Vzz holds 1.65 electrons, and the two across it 1.92 each on average; Cl4's p orbital along the axis of Vzz holds 1.65 electrons, and the two across it 1.92 each on average. These counts move charge from anions to cations, so they compare only between sites with like neighbours, and to about 0.03 electron. In our tests such counts followed large changes of a gradient, but not always those of about 10%.", "Where the asymmetry is near 1, Vzz's sign and axis say little.", "The remaining notes are on the crystal's structure and ground state.", "Its volume ends 5% smaller than in the measured structure from which it began. The calculation leaves out thermal and zero-point expansion."]}, "run_times": {"this_property": ["r²SCAN+rVV10 single point with electric field gradients (60 atoms, 75 k-points): 56 s on 16 vCPUs (Intel Xeon).", "r²SCAN+rVV10 single point (60 atoms, 75 k-points): 2.1 min on 16 vCPUs (Intel Xeon).", "Together these used 49 vCPU-minutes."]}}